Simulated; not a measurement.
{"material": "amorphous SiO₂/largely crystalline HfO₂ with an oxide layer of 50% Dy and 50% P", "family": "dipole layers between amorphous silica and largely crystalline hafnia", "design": {"dopant": "Dy", "codopant": "P", "share": 50}, "added_cations_1e14_per_cm2": {"Dy": 3.63, "P": 3.63}, "method": "Learned potentials made this structure. NEP89 quenched the two films, and PET-MAD relaxed them, and then, with every mass set to 25 u, melted the middle of the stack at 5000 K, held it at 3200 K for 4.5 ps, cooled it to 1400 K in 9 ps and then to 100 K, and relaxed it. r²SCAN in our DFT code at 500 eV (PAW, Γ point, dipole correction) then relaxed it for up to 12 steps, towards 0.12 eV/Å. Atoms tagged 0 stayed where the potentials put them, and those tagged 2 moved as one body. The undoped stacks' and crystalline oxides' values were calculated beforehand in our DFT code, with the same PAW files. A threshold shift is the vacuum step of a blank, which is the same stack with a layer of HfO₂, less this stack's. The learned potential is poor for open 4f shells, so it melted Y in place of Dy, and only the DFT relaxation tells the two apart. There Dy is trivalent, with its 4f electrons held in the core, so their levels are left out of the gap. In trials with P alone, no chain of bonds joined the silica to the hafnia in 3 of 16 cells. The shift of such a cell is that of two separate faces with the oxide between them, and not of a bonded gate stack.", "check_against_measurements": "This method missed its check: for six elements, differences between mean shifts were 0.32 V off, where 0.25 was allowed and predicting no change gives 0.44. That supports a large change's direction, and not its size. The other quantities are unchecked. Measured with Dy alone, in other stacks: about −0.25 V from a 1 nm cap, of which an unknown share reached the interface (Van Elshocht et al., Journal of Vacuum Science and Technology B 27, 209, 2009). No measured shift was compared for P.", "limits": "There is no silicon channel, gate metal or fixed charge, and the layer was put at the interface by hand. The potentials have no explicit long-range electrostatics. PET-MAD's energies favour large dipoles more than r²SCAN's do, so it probably exaggerates differences between layers. The slab's free faces can set its gap. The melt's height is fixed by an assumed volume for each oxide, which the added thickness mostly repeats.", "note": "This is one small glass. Its step scatters from glass to glass by 0.6 to 1.2 V, depending on the layer, so only the mean of many is a prediction. A state's shares are as our DFT code divides it among the atoms, and another division would give other shares.", "caution": "Some of these results are doubtful; see the notes after them.", "zero_of_the_shifts": "The blank only adds HfO₂ to HfO₂, which should shift nothing, yet its vacuum step lies 0.26 ± 0.05 V from that of the stack with no layer, for an unknown cause. So the zero of these shifts is unsure by about that much, and those from the blank were mostly more negative than the measured ones. This layer's mean shift is negative from the blank and positive from the stack with no layer, so the calculation doesn't show which way it moves a threshold.", "threshold_shift_of_all_cells_V": {"mean": -0.204, "standard_error": 0.08, "cells": 128, "mean_from_the_stack_with_no_layer": 0.061}, "r2SCAN": {"vacuum_step_hafnia_less_silica_eV": -1.457, "slab_gap_eV": 4.322, "highest_filled_state_shares": {"Si": 0.0, "O": 0.95, "Hf": 0.03, "Dy": 0.01, "P": 0.0}, "lowest_empty_state_shares": {"Si": 0.0, "O": 0.38, "Hf": 0.62, "Dy": 0.0, "P": 0.0}, "threshold_shift_V": -0.169, "largest_force_left_eV_per_angstrom": 0.069, "dopants": {"Dy": {"effective_coordination_number": 5.85, "oxygen_bond_angstrom": 2.297, "share_of_its_oxygens_on_Si": 0.05, "share_of_its_oxygens_on_Hf": 0.71}, "P": {"effective_coordination_number": 3.95, "oxygen_bond_angstrom": 1.539, "share_of_its_oxygens_on_Si": 0.12, "share_of_its_oxygens_on_Hf": 0.56}}, "Si_O_Si_bridges": 46, "oxygens_on_one_Si": 4, "O_O_bonds": 0}, "structure_from_the_learned_potentials": {"cell_angstrom": [10.5, 10.5, 30.0], "elements": "Si Si O O Si O O Si O Si Si Si O O O O Si Si O O O O Si O O O O O Si O Si O O O O O Si O Si O Si O O O O O O O O O Si O Si Si Si Si O Si O O O O O Si Si O O O O O O Si O O O O O O Hf O O O O O Hf O O Hf O Hf O O Hf O O O Hf Hf O Hf Hf O O Hf O O O O Hf Hf O Hf Hf Hf O O O O Hf O O O O O O O Hf O Hf Hf O O Hf O O O O Hf Hf Hf O Hf O O O O O O O O O O Dy O P P Dy O O O Dy Dy O P O O O P", "tags": "100111101110010111010010101001011010100111000111111010001110000100111010112212212112222221111121121222211212222121211112221111112122212121211122111111111111111111111111", "positions_angstrom": [[7.12, 4.548, 12.396], [10.06, 7.42, 6.37], [2.42, 7.739, 7.509], [3.75, 7.661, 9.596], [0.083, 0.187, 13.449], [0.632, 3.526, 9.452], [6.08, 6.278, 9.346], [6.4, 3.985, 6.917], [5.576, 10.395, 10.731], [2.331, 1.603, 12.034], [8.515, 1.966, 12.073], [7.18, 6.887, 6.064], [9.618, 8.591, 7.422], [3.902, 1.35, 12.294], [2.889, 2.609, 8.433], [0.961, 9.136, 9.861], [0.562, 3.623, 11.053], [7.243, 5.143, 9.485], [6.654, 5.325, 5.974], [0.251, 5.133, 11.485], [2.307, 5.9, 5.713], [6.117, 7.909, 5.334], [4.612, 6.328, 10.022], [0.992, 3.598, 6.907], [4.13, 4.75, 9.942], [8.722, 7.001, 5.504], [9.959, 7.511, 11.258], [6.251, 1.048, 8.481], [8.091, 9.01, 7.787], [5.86, 5.099, 13.324], [3.432, 8.661, 8.359], [1.95, 0.838, 10.656], [6.771, 4.309, 10.823], [0.709, 1.144, 8.354], [8.316, 5.662, 12.434], [4.889, 4.062, 7.486], [9.418, 6.017, 11.268], [2.571, 5.163, 8.187], [4.986, 8.916, 5.959], [2.069, 7.602, 11.929], [1.535, 0.068, 9.31], [10.447, 10.002, 14.876], [0.806, 8.001, 5.466], [0.138, 6.085, 7.131], [6.625, 2.439, 6.336], [5.991, 0.118, 13.394], [7.742, 1.284, 10.816], [0.334, 9.572, 12.341], [9.79, 2.737, 11.47], [8.693, 5.756, 9.84], [3.642, 7.684, 12.37], [2.778, 10.134, 8.352], [0.772, 8.433, 11.336], [1.266, 2.675, 8.242], [3.678, 4.028, 8.553], [6.469, 0.862, 6.856], [4.646, 6.691, 11.581], [4.922, 0.056, 12.229], [7.602, 3.072, 12.894], [7.447, 4.266, 8.116], [7.717, 10.283, 6.8], [4.834, 8.659, 7.565], [3.55, 8.438, 5.272], [6.851, 0.331, 9.836], [1.484, 5.181, 6.962], [7.299, 7.582, 7.55], [1.95, 3.161, 11.752], [7.767, 9.573, 9.292], [9.152, 0.929, 13.134], [5.354, 0.035, 5.931], [3.963, 9.245, 12.372], [2.321, 7.546, 5.894], [2.976, 7.553, 17.008], [7.579, 6.143, 18.984], [3.641, 4.37, 24.677], [6.086, 7.864, 24.725], [7.425, 9.476, 19.127], [6.406, 6.112, 22.913], [7.523, 0.864, 23.192], [2.136, 5.775, 18.901], [3.685, 6.109, 22.716], [7.696, 8.023, 21.155], [7.825, 8.899, 16.237], [8.94, 9.612, 22.716], [7.524, 4.364, 23.198], [8.894, 7.865, 24.673], [3.64, 0.865, 24.668], [2.274, 7.862, 23.194], [6.081, 0.86, 24.717], [1.259, 0.949, 18.38], [4.892, 4.287, 20.6], [4.984, 2.607, 18.633], [6.373, 4.439, 19.0], [7.541, 4.373, 21.028], [8.888, 0.866, 24.669], [6.947, 4.574, 17.051], [3.353, 5.526, 17.051], [10.188, 6.112, 24.302], [4.922, 0.484, 20.524], [2.275, 4.364, 23.199], [4.939, 9.61, 24.296], [6.405, 2.614, 22.91], [1.16, 9.613, 22.914], [3.735, 6.056, 20.455], [8.011, 0.752, 21.027], [6.085, 4.359, 24.728], [1.451, 5.445, 16.078], [8.933, 2.618, 22.716], [4.937, 6.111, 24.304], [2.271, 0.864, 23.197], [3.684, 2.62, 22.718], [8.711, 6.16, 20.612], [7.526, 7.862, 23.198], [3.947, 2.406, 20.559], [1.156, 6.112, 22.907], [9.988, 4.562, 20.589], [7.952, 1.125, 16.047], [7.794, 2.891, 18.887], [8.797, 2.654, 20.575], [8.892, 4.37, 24.674], [3.688, 9.61, 22.712], [1.154, 2.613, 22.907], [2.57, 0.956, 21.199], [1.813, 9.63, 17.133], [2.404, 4.467, 21.104], [10.49, 2.113, 19.716], [9.095, 9.49, 20.182], [9.901, 9.696, 18.334], [10.187, 9.612, 24.303], [1.109, 4.067, 19.59], [0.836, 7.86, 24.724], [0.83, 0.864, 24.726], [4.936, 2.613, 24.303], [4.707, 5.759, 18.553], [0.835, 4.36, 24.724], [9.999, 7.632, 20.127], [3.644, 7.863, 24.666], [3.162, 9.596, 20.591], [10.186, 2.613, 24.301], [6.163, 9.408, 20.585], [5.233, 1.811, 16.255], [9.31, 10.246, 16.455], [6.41, 9.611, 22.904], [8.934, 6.114, 22.716], [4.1, 7.056, 13.84], [1.333, 9.875, 19.752], [10.483, 4.347, 17.781], [4.548, 5.337, 15.438], [10.404, 1.494, 17.058], [10.132, 6.809, 17.217], [2.381, 7.712, 20.968], [3.75, 9.231, 18.622], [1.074, 7.931, 18.644], [4.279, 9.496, 16.134], [0.049, 5.42, 16.642], [5.265, 6.132, 14.369], [7.76, 6.673, 16.702], [3.172, 1.16, 17.501], [9.377, 5.04, 15.72], [2.385, 2.58, 19.274], [8.562, 3.041, 16.83], [6.187, 10.41, 15.487], [6.391, 6.955, 14.933], [4.228, 2.249, 17.284], [1.386, 1.161, 13.281], [4.874, 7.957, 20.616], [3.451, 3.532, 16.928], [3.271, 9.078, 17.15]]}, "structure_after_r2SCAN": {"cell_angstrom": [10.5, 10.5, 30.0], "elements": "Si Si O O Si O O Si O Si Si Si O O O O Si Si O O O O Si O O O O O Si O Si O O O O O Si O Si O Si O O O O O O O O O Si O Si Si Si Si O Si O O O O O Si Si O O O O O O Si O O O O O O Hf O O O O O Hf O O Hf O Hf O O Hf O O O Hf Hf O Hf Hf O O Hf O O O O Hf Hf O Hf Hf Hf O O O O Hf O O O O O O O Hf O Hf Hf O O Hf O O O O Hf Hf Hf O Hf O O O O O O O O O O Dy O P P Dy O O O Dy Dy O P O O O P", "tags": "100111101110010111010010101001011010100111000111111010001110000100111010112212212112222221111121121222211212222121211112221111112122212121211122111111111111111111111111", "positions_angstrom": [[7.128, 4.505, 12.39], [10.06, 7.42, 6.37], [2.42, 7.739, 7.509], [3.76, 7.654, 9.587], [0.099, 0.16, 13.451], [0.639, 3.53, 9.451], [6.084, 6.261, 9.317], [6.4, 3.985, 6.917], [5.585, 10.397, 10.764], [2.327, 1.6, 12.046], [8.541, 1.926, 12.04], [7.18, 6.887, 6.064], [9.618, 8.591, 7.422], [3.886, 1.299, 12.323], [2.889, 2.609, 8.433], [0.971, 9.132, 9.889], [0.577, 3.61, 11.054], [7.249, 5.136, 9.487], [6.654, 5.325, 5.974], [0.241, 5.113, 11.488], [2.307, 5.9, 5.713], [6.117, 7.909, 5.334], [4.627, 6.324, 10.012], [0.992, 3.598, 6.907], [4.128, 4.75, 9.942], [8.722, 7.001, 5.504], [9.975, 7.502, 11.301], [6.251, 1.048, 8.481], [8.091, 9.01, 7.787], [5.867, 5.022, 13.339], [3.432, 8.661, 8.359], [1.944, 0.842, 10.661], [6.771, 4.294, 10.815], [0.709, 1.144, 8.354], [8.311, 5.633, 12.436], [4.889, 4.062, 7.486], [9.419, 6.01, 11.281], [2.571, 5.163, 8.187], [4.986, 8.916, 5.959], [2.122, 7.528, 11.897], [1.534, 0.065, 9.319], [10.434, 10.032, 14.902], [0.806, 8.001, 5.466], [0.138, 6.085, 7.131], [6.625, 2.439, 6.336], [5.986, 0.084, 13.441], [7.762, 1.284, 10.77], [0.478, 9.5, 12.427], [9.826, 2.694, 11.462], [8.69, 5.767, 9.85], [3.682, 7.629, 12.38], [2.778, 10.134, 8.352], [0.818, 8.39, 11.357], [1.266, 2.675, 8.242], [3.678, 4.028, 8.553], [6.469, 0.862, 6.856], [4.722, 6.695, 11.566], [4.926, 0.022, 12.266], [7.628, 3.027, 12.866], [7.447, 4.266, 8.116], [7.717, 10.283, 6.8], [4.834, 8.659, 7.565], [3.55, 8.438, 5.272], [6.842, 0.321, 9.836], [1.484, 5.181, 6.962], [7.299, 7.582, 7.55], [1.974, 3.16, 11.744], [7.75, 9.559, 9.29], [9.155, 0.831, 13.054], [5.354, 0.035, 5.931], [3.989, 9.193, 12.405], [2.321, 7.546, 5.894], [2.94, 7.412, 16.94], [7.589, 6.039, 19.05], [3.664, 4.269, 24.76], [6.109, 7.764, 24.807], [7.459, 9.349, 19.201], [6.428, 6.012, 22.995], [7.545, 0.764, 23.275], [2.147, 5.678, 18.975], [3.708, 6.009, 22.799], [7.712, 7.909, 21.242], [7.842, 8.816, 16.295], [8.962, 9.511, 22.798], [7.546, 4.263, 23.281], [8.916, 7.764, 24.756], [3.662, 0.765, 24.75], [2.297, 7.761, 23.277], [6.104, 0.759, 24.8], [1.217, 0.834, 18.46], [4.892, 4.2, 20.659], [4.972, 2.502, 18.715], [6.371, 4.349, 19.056], [7.54, 4.284, 21.11], [8.91, 0.766, 24.752], [6.915, 4.488, 17.115], [3.347, 5.395, 17.093], [10.21, 6.012, 24.384], [4.913, 0.363, 20.545], [2.297, 4.263, 23.281], [4.962, 9.51, 24.379], [6.427, 2.514, 22.993], [1.182, 9.512, 22.997], [3.74, 5.96, 20.514], [8.006, 0.644, 21.106], [6.108, 4.259, 24.811], [1.428, 5.29, 16.172], [8.956, 2.517, 22.799], [4.959, 6.01, 24.387], [2.294, 0.764, 23.28], [3.707, 2.52, 22.8], [8.709, 6.073, 20.688], [7.549, 7.761, 23.281], [3.922, 2.312, 20.622], [1.178, 6.011, 22.99], [9.984, 4.461, 20.681], [7.948, 1.039, 16.104], [7.8, 2.81, 18.952], [8.786, 2.568, 20.652], [8.914, 4.269, 24.757], [3.71, 9.509, 22.794], [1.177, 2.512, 22.99], [2.588, 0.853, 21.278], [1.785, 9.506, 17.171], [2.412, 4.362, 21.18], [10.471, 2.007, 19.809], [9.131, 9.405, 20.233], [9.938, 9.681, 18.405], [10.209, 9.511, 24.386], [1.102, 3.977, 19.676], [0.859, 7.76, 24.807], [0.853, 0.764, 24.808], [4.959, 2.512, 24.386], [4.695, 5.665, 18.593], [0.857, 4.26, 24.807], [9.995, 7.538, 20.164], [3.666, 7.763, 24.749], [3.178, 9.488, 20.661], [10.208, 2.512, 24.384], [6.197, 9.319, 20.672], [5.212, 1.663, 16.354], [9.315, 10.182, 16.499], [6.433, 9.51, 22.987], [8.956, 6.014, 22.798], [4.129, 6.969, 13.842], [1.339, 9.768, 19.852], [10.444, 4.261, 17.892], [4.511, 5.228, 15.444], [10.393, 1.435, 17.133], [10.155, 6.725, 17.321], [2.392, 7.603, 21.044], [3.641, 8.964, 18.681], [1.126, 7.825, 18.742], [4.29, 9.392, 16.23], [0.033, 5.327, 16.749], [5.263, 6.03, 14.403], [7.775, 6.593, 16.786], [3.176, 1.013, 17.651], [9.35, 4.972, 15.831], [2.359, 2.485, 19.352], [8.552, 2.958, 16.896], [6.188, 10.318, 15.535], [6.39, 6.826, 15.002], [4.209, 2.114, 17.378], [1.354, 1.192, 13.285], [4.896, 7.875, 20.693], [3.44, 3.392, 16.991], [3.233, 8.924, 17.176]]}, "notes_on_the_results": {"known_limit": "Where our DFT code holds a lanthanide's 4f shell in the core, it uses pslibrary's PAW files with an added f projector. That projector was set by agreement with VASP, so a repeat in VASP isn't wholly independent. "}, "run_times": ["melt and quench of 2 cells with the learned potential PET-MAD, 64 runs (168 atoms): 2,572 to 6,268 s each on 4 vCPUs (AMD EPYC, Intel Xeon).", "r²SCAN relaxation in our DFT code, 128 runs (168 atoms): 143 to 1,090 s each on 16 vCPUs (AMD EPYC, Intel Xeon).", "HSE06 single point in our DFT code, 4 runs (168 atoms): 658 to 1,428 s each on 16 vCPUs (AMD EPYC, Intel Xeon)."]}